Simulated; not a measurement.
{"formula": "Rb4Y3ScTe8", "space_group": "R-3m", "property": "Bader charges", "method": {"name": "r²SCAN+rVV10, with Bader's analysis of the density", "program": "our DFT code", "known_error": "In our tests on over 100 crystals, our DFT code's and VASP's mean charges of an element differed by 0.01 e in the median, and by about 0.3 e at most, in perchlorates, where our DFT code's match a calculation with all the electrons."}, "notes": ["A Bader charge is not an oxidation state: in a salt it's usually smaller, and in an alloy it also counts how the atoms share the space.", "Our own script averages the atoms' charges, and gives any maximum of the density on a bond between two like atoms of a non-metal or metalloid to those atoms.", "The values leave out spin–orbit coupling.", "The remaining notes are on the crystal's structure and ground state.", "The gap in r²SCAN+rVV10 is typically 20 to 30% too narrow, by our tests.", "With spin–orbit coupling a gap in r²SCAN+rVV10 is usually too narrow, so it needn't be nearer the real one than the gap without."], "values": {"mean_charges_e": {"Rb": 0.77, "Y": 1.88, "Sc": 1.74, "Te": -1.31}, "mean_basin_volumes_Å3": {"Rb": 29.5, "Y": 16.6, "Sc": 12.4, "Te": 49.5}}, "structure": {"cell": {"a": 8.889, "c": 25.277}, "sites": [["Rb", "3a", 0, 0, 0], ["Rb", "9e", 0.5, 0, 0], ["Y", "9d", 0.5, 0, 0.5], ["Sc", "3b", 0, 0, 0.5], ["Te", "6c", 0, 0, 0.2345], ["Te", "18h", 0.1616, 0.8384, 0.566]], "relaxed_in": "r²SCAN+rVV10", "starting_structure": "a calculated one from the Alexandria database"}, "ground_state": {"method": "r²SCAN+rVV10", "program": "our DFT code", "energy_above_hull_meV_per_atom": 6, "magnetic_order": "none"}, "run_times": {"this_property": ["Our DFT code, r²SCAN+rVV10 single point with Bader charges (16 atoms, 108 k-points): 21 s on 16 vCPUs (Intel Xeon)."]}}